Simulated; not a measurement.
{"formula": "CsGa(SeO3)2", "space_group": "C2/m", "property": "dielectric response", "method": {"name": "r²SCAN perturbation theory, at 0 K", "program": "dft", "known_error": "In our tests against measurements, in r²SCAN, electronic permittivities of main-group and closed-shell compounds were typically 4% too high (65 crystals), and static ones under 20 were 4% off (85, mostly measured at room temperature)."}, "notes": ["The indices and the reflectance, at normal incidence, hold well below the gap and above the vibrations, and the polarisability is by Clausius and Mossotti's relation. A single permittivity is a mean over directions, and the single index and the reflectance follow from the mean electronic permittivity. The principal indices are listed lowest first, and the birefringence is their spread.", "Tensors have x along a and y in the plane of a and b, and a Born tensor is that of the atom at its site's listed position, with a row for each direction of the field. An element's sites are numbered in the structure's order.", "The listed frequencies are harmonic, at Γ and transverse, with each degenerate set given once. Stability away from Γ wasn't calculated.", "The remaining notes are on the crystal's structure and ground state.", "The gap in r²SCAN is typically 20 to 30% too narrow, by our tests."], "caution": "Some of these results are doubtful; see the notes after them.", "structure": {"cell": {"a": 13.901, "b": 5.495, "c": 18.398, "beta": 107.7}, "sites": [["Cs", "2a", 0, 0, 0], ["Cs", "2d", 0, 0.5, 0.5], ["Cs", "4i", 0.0495, 0, 0.7073], ["Ga", "4i", 0.299, 0, 0.6347], ["Ga", "4i", 0.3433, 0, 0.1279], ["Se", "4i", 0.2061, 0, 0.4543], ["Se", "4i", 0.2359, 0, 0.9445], ["Se", "4i", 0.2418, 0, 0.2666], ["Se", "4i", 0.4454, 0, 0.8196], ["O", "4i", 0.1799, 0, 0.5396], ["O", "4i", 0.346, 0, 0.018], ["O", "4i", 0.3449, 0, 0.2355], ["O", "4i", 0.4207, 0, 0.7229], ["O", "8j", 0.0344, 0.2763, 0.8479], ["O", "8j", 0.1332, 0.242, 0.4109], ["O", "8j", 0.2258, 0.2595, 0.6721], ["O", "8j", 0.2429, 0.26, 0.1076]], "relaxed_in": "r²SCAN", "starting_structure": "a measured one from the Crystallography Open Database"}, "values": {"static_permittivity": 9.21, "electronic_permittivity": 3.05, "ionic_permittivity": 6.16, "refractive_index": 1.75, "principal_refractive_indices": [1.669, 1.782, 1.788], "birefringence": 0.119, "reflectance_below_the_gap": 0.074, "electronic_polarisability_Å3_per_formula_unit": 16.2, "static_permittivity_tensor": [[6.7, 0, 2.42], [0, 9.49, 0], [2.42, 0, 11.4]], "electronic_permittivity_tensor": [[2.79, 0, 0.04], [0, 3.2, 0], [0.04, 0, 3.17]], "born_charges_e": [{"site": "Cs1", "mean": 1.38, "tensor": [[1.49, 0, -0.2], [0, 1.28, 0], [-0.15, 0, 1.35]]}, {"site": "Cs2", "mean": 1.36, "tensor": [[1.73, 0, -0.13], [0, 1.22, 0], [-0.08, 0, 1.12]]}, {"site": "Cs3", "mean": 1.36, "tensor": [[1.41, 0, 0.08], [0, 1.46, 0], [0.05, 0, 1.21]]}, {"site": "Ga1", "mean": 3.79, "tensor": [[2.71, 0, 0.2], [0, 4.42, 0], [-0.05, 0, 4.24]]}, {"site": "Ga2", "mean": 3.33, "tensor": [[3.01, 0, -0.2], [0, 3.01, 0], [0.57, 0, 3.96]]}, {"site": "Se1", "mean": 2.59, "tensor": [[1.33, 0, 0.04], [0, 3.32, 0], [-0.08, 0, 3.13]]}, {"site": "Se2", "mean": 2.62, "tensor": [[1.38, 0, 0.27], [0, 3.56, 0], [0.42, 0, 2.92]]}, {"site": "Se3", "mean": 2.53, "tensor": [[2.09, 0, -0.89], [0, 3.07, 0], [-0.97, 0, 2.45]]}, {"site": "Se4", "mean": 2.37, "tensor": [[2.07, 0, 1.0], [0, 2.1, 0], [0.59, 0, 2.93]]}, {"site": "O1", "mean": -1.65, "tensor": [[-1.01, 0, -0.03], [0, -1.24, 0], [0.51, 0, -2.7]]}, {"site": "O2", "mean": -1.65, "tensor": [[-1.19, 0, -0.27], [0, -1.22, 0], [-0.84, 0, -2.53]]}, {"site": "O3", "mean": -1.69, "tensor": [[-2.18, 0, 0.77], [0, -1.05, 0], [1.24, 0, -1.84]]}, {"site": "O4", "mean": -1.71, "tensor": [[-1.08, 0, -1.17], [0, -1.02, 0], [-0.11, 0, -3.03]]}, {"site": "O5", "mean": -1.51, "tensor": [[-1.73, 0.11, -0.25], [0.62, -1.47, 0.2], [-0.68, 0.28, -1.32]]}, {"site": "O6", "mean": -1.71, "tensor": [[-1.17, -0.02, -0.1], [0.41, -2.43, 0.62], [-0.28, 0.66, -1.54]]}, {"site": "O7", "mean": -1.73, "tensor": [[-1.13, 0.53, 0.49], [0.04, -2.43, -1.05], [0.18, -0.73, -1.62]]}, {"site": "O8", "mean": -1.68, "tensor": [[-1.05, 0.17, 0.04], [-0.11, -2.5, 0.87], [0.17, 0.73, -1.5]]}], "infrared_active_frequencies_cm-1": [16, 33, 37, 38, 48, 48, 65, 71, 72, 75, 85, 86, 89, 101, 103, 119, 139, 154, 163, 166, 177, 185, 206, 211, 218, 224, 234, 235, 255, 259, 268, 276, 279, 289, 316, 320, 339, 378, 393, 435, 445, 447, 449, 468, 514, 526, 543, 566, 666, 696, 699, 704, 718, 722, 790, 794, 807, 819, 828, 852], "permittivity_that_each_adds": [1.63, 0.03, 0.53, 0.24, 0.04, 0.01, 0.04, 0.03, 0.03, 0.2, 0.15, 0.01, 0.05, 0.12, 0.06, 0.0, 0.02, 0.03, 0.01, 0.0, 0.01, 0.02, 0.03, 0.07, 0.0, 0.39, 0.2, 0.04, 0.11, 0.39, 0.04, 0.31, 0.13, 0.24, 0.03, 0.02, 0.01, 0.02, 0.0, 0.0, 0.01, 0.01, 0.0, 0.02, 0.15, 0.02, 0.04, 0.02, 0.01, 0.25, 0.02, 0.22, 0.0, 0.06, 0.0, 0.0, 0.0, 0.0, 0.0, 0.0], "other_optical_frequencies_cm-1": [27, 30, 52, 67, 69, 74, 90, 90, 102, 109, 116, 116, 123, 128, 138, 153, 158, 173, 174, 175, 190, 204, 227, 229, 237, 239, 256, 291, 308, 309, 310, 318, 332, 339, 373, 384, 385, 397, 432, 441, 469, 520, 530, 561, 570, 672, 681, 698, 703, 722, 723, 748, 794, 803, 824, 828, 855], "highest_polar_longitudinal_frequency_cm-1": 855}, "ground_state": {"method": "r²SCAN", "program": "dft", "energy_above_hull_meV_per_atom": 0, "magnetic_order": "none"}, "notes_on_the_results": {"notes": ["Of the 6.16 that the ions add to the mean permittivity, 1.63 comes from the vibration at 16 cm⁻¹ (kinetic energy 89% Cs) and 0.53 from that at 37 cm⁻¹ (84% Cs). The polar vibrations' mean frequency, weighted by what each adds and taken over inverse squares, is 30 cm⁻¹.", "The lowest optical vibration's kinetic energy is 89% Cs, and the highest one's 91% O.", "The lowest frequency is too near zero to tell whether the crystal would distort, since for such a vibration a real one under 20 cm⁻¹ can't be told from an imaginary one.", "The structure's symmetry forbids piezoelectricity."]}, "run_times": {"this_property": ["r²SCAN DFPT Γ-point phonons, permittivity and Born charges with their ground state (40 atoms, 15 k-points, further k-points of its own for the field's response): 4.0 min on 16 vCPUs (Intel Xeon)."]}}